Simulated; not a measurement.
{"formula": "Cu2InAlSe4", "space_group": "I-4", "property": "band gap under pressure", "method": {"name": "r²SCAN, from cells of slightly less and more volume with the shape and atoms relaxed, at 0 K", "program": "dft", "known_error": "In our tests of r²SCAN on nine mostly stiff crystals without moments, the gap's dE/d ln V was on average 1.0 eV from the measured one and its dE/dP 7 meV per GPa, though a soft crystal's error per GPa can be many times that."}, "notes": ["The remaining notes are on the crystal's structure and ground state.", "r²SCAN puts Cu's and Ag's filled d levels too high, so such a compound's gap is typically 0.6 to 1.1 eV too narrow, and can close."], "values": {"gap_slope_with_pressure_meV_per_GPa": 59.4, "gap_slope_with_log_volume_eV": -3.94, "least_direct_gap_slope_with_log_volume_eV": -3.94, "hydrostatic_bulk_modulus_GPa": 66.3}, "structure": {"cell": {"a": 5.697, "c": 11.362}, "sites": [["Cu", "2a", 0, 0, 0], ["Cu", "2c", 0, 0.5, 0.25], ["In", "2b", 0, 0, 0.5], ["Al", "2d", 0, 0.5, 0.75], ["Se", "8g", 0.2337, 0.2369, 0.8681]], "relaxed_in": "r²SCAN", "starting_structure": "a calculated one from the Materials Project"}, "ground_state": {"method": "r²SCAN", "program": "dft", "energy_above_hull_meV_per_atom": 4, "band_gap_eV": 0.69, "magnetic_order": "none"}, "notes_on_the_results": {"notes": ["With 2% less and more volume (steps of 0.02 in ln V), and the shape and atoms relaxed, the pressure changes by +1.39 and −1.26 GPa, which is a bulk modulus of 66.3 GPa. Each 1% of volume changes a by 0.34% and c by 0.31%.", "The r²SCAN gap changes by +80 meV when squeezed and by −78 meV when stretched, so dE/d ln V is −3.94 eV and dE/dP is 59.4 meV per GPa.", "The gap stays direct, so the least direct gap has nearly the same slope."]}, "run_times": {"this_property": ["r²SCAN relaxation in a fixed cell, 5 runs (8 atoms, 200 k-points): from 10 s (2 steps) to 19 s (4 steps) on 16 vCPUs, summing to 73 s.", "r²SCAN single point with band energies, 3 runs (8 atoms, 128 k-points, bands at 44 k-points): 12 to 34 s each on 4 vCPUs (AMD EPYC), summing to 58 s.", "Together these used 23 vCPU-minutes."]}}